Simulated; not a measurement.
{"subject": "Diffusion of one Pt adatom at a close-packed step of Ir(100)", "series": ["Adatoms at a close-packed step of Ir(100), in which the adatom changes", "Pt adatoms at a close-packed step of metals' fcc (100) faces, in which the substrate's metal changes"], "substrate": "The cell has Ir₈₀ and one adatom, in 10.84 × 12.42 Å at 84°, and is 23.5 Å high. It was cut from the fcc crystal (a = 3.834 Å in r²SCAN+rVV10), with close-packed rows along x, and its lowest 40 atoms are held. The slab is the vicinal (9 1 1) face, whose straight steps have no kinks and lie only four or five rows apart. The clean slab was relaxed in each semilocal method, also from one random shake, which found nothing lower by over 0.02 eV. No other reconstruction was tried, whatever the real face does.", "method": {"r²SCAN+rVV10": "Plane-wave PAW in the DFT code, with a cutoff of 570 eV (the middle of a smooth one), 3 × 3 k-points centred on Γ, Gaussian smearing of 0.15 eV extrapolated to zero, and a dipole correction. Spin is collinear, with a free moment. Each site and saddle is converged to 0.03 eV/Å on DFT's own forces, and each saddle's DFT curvature along its path is negative or nearly zero, unless a doubt says otherwise. Forces had an SCF tolerance of 1e-6 eV an atom, which is looser than the default. Each energy had the default, and the program's search for lower electronic states.", "PBEsol": "Converged in the same way at its own lattice constant (-0.1%), with a cutoff of 420 eV. Its points began at r²SCAN+rVV10's, and it had no search of its own for other sites or paths.", "RPBE": "Converged in the same way at its own lattice constant (+1.4%), with a cutoff of 420 eV. Its points began at r²SCAN+rVV10's, and it had no search of its own for other sites or paths.", "search": "The learned potential PET-MAD-S v1.6.0, corrected to this case's 36 r²SCAN+rVV10 points, proposed the structures. From 23 unlike places it found 5 sites and traced 7 paths between sites, and 3 exchanges with one surface atom, of which DFT followed the lowest if it came within about 0.6 eV of the hops. Every energy here is DFT's, but which sites a saddle joins, and the stability of each point in other directions, rest on that corrected potential.", "left_out": "The energies have no zero-point or thermal part, and no spin–orbit coupling. The cell is neutral, and the surface has no defects but those named."}, "known_errors": ["Against 5 measured barriers along steps, r²SCAN+rVV10's median error is 35% (0.27 eV), and against 10 measured Ehrlich–Schwoebel barriers it is 0.15 eV (120% of their mean size), with 0.68 eV the worst. PBEsol's are 39% and 136%, and RPBE's 30% and 98%. Always guessing the median measured value would err by 18% and 0.05 eV (44%), so both miss our marks. It was noticed afterwards that one measured descent probably counts from a trap at the step's brink. Counted so, r²SCAN+rVV10's median error falls to 0.10 eV (85%), which still misses. Real steps have kinks, at which descent can be easier. On flat faces, mostly of metals, r²SCAN+rVV10's barriers have a median error of 26% against 87 measurements, which misses our mark of 20%.", "Against 26 measured adsorption energies of metal atoms, nearly all on metals, r²SCAN+rVV10's median error is 26% (0.53 eV; always guessing the measured median gives 15%), and it binds too strongly in 21. That misses our mark of 10%.", "A harder search from other starts, begun on another potential, was made for 7 random cases of this sort (1 slower one had not ended, and may do worse). It changed none of 27 barriers by over 0.03 eV, and 1 more had a value in only one of the searches. Rearranged structures are only met by chance, and it met one over 0.1 eV below the usual search's lowest in none of those cases.", "In 4 random cases at steps, one more layer with a finer k-mesh and more vacuum changed barriers by a mean of 0.02 eV (4% of their mean size) and at most 0.05 eV, and adsorption energies by a mean of 0.01 eV (1% or less of their mean size) and at most 0.01 eV. It changed one case's Ehrlich–Schwoebel barriers by more, from +0.09 to -0.06 eV by a hop, and from -0.07 to -0.16 by exchange. Wider terraces weren't tried. "], "meanings": "An adsorption energy is from the clean slab and the free atom, and is negative where the atom binds. The terrace's hop runs along the step, between the first and second rows behind the edge's own. A barrier for descending counts from the lowest site at the brink, or from the terrace's if the brink has none. An Ehrlich–Schwoebel barrier is the descent's saddle less that of the terrace's hop. In an exchange the adatom takes the place of an atom of the edge, and pushes it out to the step's foot. Exchange on the terrace and along the foot isn't covered, though on some (100) faces it is the terrace's easier move.", "energies_eV": {"barrier for hopping on the terrace": {"r²SCAN+rVV10": 1.035, "PBEsol": 1.064, "RPBE": 0.892}, "barrier for hopping along the step's foot": {"r²SCAN+rVV10": 0.781, "PBEsol": 0.813, "RPBE": 0.675}, "barrier for descending by a hop": {"r²SCAN+rVV10": 1.263, "PBEsol": 1.283, "RPBE": 1.03}, "Ehrlich–Schwoebel barrier, by a hop": {"r²SCAN+rVV10": 0.175, "PBEsol": 0.138, "RPBE": 0.064}, "barrier for descending by exchange": {"r²SCAN+rVV10": 1.594, "PBEsol": 1.691, "RPBE": 1.562}, "Ehrlich–Schwoebel barrier, by exchange": {"r²SCAN+rVV10": 0.506, "PBEsol": 0.546, "RPBE": 0.595}, "energy at the step's foot, from the terrace": {"r²SCAN+rVV10": -0.306, "PBEsol": -0.342, "RPBE": -0.161}, "adsorption energy at the step's foot": {"r²SCAN+rVV10": -6.484, "PBEsol": -6.739, "RPBE": -5.242}}, "agreement_between_methods": ["The barrier for hopping along the step's foot spans 0.138 eV among these 3 methods, or 18% of their mean size.", "The adsorption energy at the step's foot spans 1.497 eV among these 3 methods, or 24% of their mean size.", "Of descent by a hop and descent by exchange, descent by a hop is lower in r²SCAN+rVV10, PBEsol and RPBE.", "They agree on the sign of each energy that more than one of them gives."], "rates_per_second": {"about": "At 25, 100, 250 and 400 °C, for crossing one copy of that saddle from the site that its barrier counts from, by transition-state theory with no tunnelling or recrossing. Every method takes r²SCAN+rVV10's prefactors, which treat the adatom alone, on a held slab, as a quantum harmonic oscillator. The prefactors haven't been checked against measurements, and an error of 0.1 eV in a barrier changes a rate 49-fold at 25 °C and 5.6-fold at 400 °C.", "hopping on the terrace": {"prefactor": "2.0e12, 2.0e12, 2.0e12, 2.0e12 (from vibrations of 2.6, 2.7 and 4.3 THz at the site, and 3.3 and 4.6 THz across the saddle)", "r²SCAN+rVV10": "6.3e-6, 2.1e-2, 2.1e2, 3.5e4", "PBEsol": "2.0e-6, 8.4e-3, 1.1e2, 2.1e4", "RPBE": "1.6e-3, 1.8e0, 5.0e3, 4.1e5", "fastest_over_slowest": "8.1e2, 2.1e2, 45, 19"}, "hopping along the step's foot": {"prefactor": "3.6e12, 3.5e12, 3.5e12, 3.5e12 (from vibrations of 2.8, 3.1 and 4.3 THz at the site, and 2.3 and 4.5 THz across the saddle)", "r²SCAN+rVV10": "2.2e-1, 1.0e2, 1.1e5, 5.0e6", "PBEsol": "6.4e-2, 3.7e1, 5.2e4, 2.9e6", "RPBE": "1.4e1, 2.7e3, 1.1e6, 3.1e7", "fastest_over_slowest": "2.2e2, 73, 21, 11"}, "descending by a hop": {"prefactor": "2.3e12, 2.3e12, 2.3e12, 2.3e12 (from vibrations of 2.6, 2.7 and 4.3 THz at the site, and 2.7 and 4.7 THz across the saddle)", "r²SCAN+rVV10": "1.0e-9, 2.0e-5, 1.6e0, 8.0e2", "PBEsol": "4.7e-10, 1.1e-5, 1.0e0, 5.7e2", "RPBE": "8.9e-6, 2.8e-2, 2.7e2, 4.4e4", "fastest_over_slowest": "1.9e4, 2.6e3, 2.7e2, 78"}, "descending by exchange": {"prefactor": "2.0e12, 2.0e12, 2.0e12, 2.0e12 (assumed to be that for hopping on the terrace, so these rates may be tenfold off or more)", "r²SCAN+rVV10": "2.2e-15, 5.8e-10, 8.7e-4, 2.3e0", "PBEsol": "5.1e-17, 2.9e-11, 1.0e-4, 4.3e-1", "RPBE": "7.8e-15, 1.6e-9, 1.8e-3, 4.0e0", "fastest_over_slowest": "1.5e2, 55, 17, 9.2"}}, "sites_and_saddles_in_r²SCAN+rVV10": {"terrace site": {"nearest_neighbours_A": "3 Ir at 2.60, 1 Ir at 2.61", "distance_beyond_the_edge's_row_A": -4.02, "height_over_the_edge's_row_A": 1.84, "most_displaced_atom_of_the_slab": "Ir, by 0.05 Å", "adatom's_Bader_charge_e": -0.18, "adatom's_Hirshfeld_moment_muB": 0.0, "change_in_the_work_function_eV": -0.23, "atoms_around_the_adatom_A": "Pt 0.00 0.00 0.00; Ir 1.38 -1.11 -1.91; Ir -1.38 1.60 -1.51; Ir -1.38 -1.11 -1.91; Ir 1.39 1.60 -1.51; Ir 0.00 0.51 -3.54"}, "saddle on the terrace": {"energy_over_the_terrace_site_eV": 1.035, "nearest_neighbours_A": "1 Ir at 2.42, 1 Ir at 2.43", "distance_beyond_the_edge's_row_A": -4.01, "height_over_the_edge's_row_A": 2.02, "most_displaced_atom_of_the_slab": "Ir, by 0.22 Å", "adatom's_Bader_charge_e": -0.19, "adatom's_Hirshfeld_moment_muB": 0.0, "change_in_the_work_function_eV": -0.26, "adatom's_rough_share_of_the_motion_along_the_path": 0.98, "atoms_around_the_adatom_A": "Pt 0.00 0.00 0.00; Ir 0.00 1.80 -1.62; Ir 0.00 -1.22 -2.10; Ir -2.72 -1.07 -2.11; Ir 2.73 -1.07 -2.11; Ir 2.73 1.62 -1.72; Ir -2.73 1.63 -1.72; Ir 1.34 0.53 -3.69; Ir -1.34 0.53 -3.69"}, "site at the brink": {"energy_over_the_terrace_site_eV": -0.053, "nearest_neighbours_A": "2 Ir at 2.59, 2 Ir at 2.62", "distance_beyond_the_edge's_row_A": -1.32, "height_over_the_edge's_row_A": 1.8, "most_displaced_atom_of_the_slab": "Ir, by 0.06 Å", "adatom's_Bader_charge_e": -0.21, "adatom's_Hirshfeld_moment_muB": 0.0, "change_in_the_work_function_eV": -0.23, "atoms_around_the_adatom_A": "Pt 0.00 0.00 0.00; Ir -1.39 -1.11 -1.89; Ir 1.39 -1.10 -1.89; Ir -1.38 1.60 -1.55; Ir 1.38 1.60 -1.55; Ir 0.00 0.52 -3.54"}, "saddle of the descent by a hop": {"energy_over_the_terrace_site_eV": 1.211, "nearest_neighbours_A": "2 Ir at 2.45", "distance_beyond_the_edge's_row_A": 1.31, "height_over_the_edge's_row_A": 1.6, "most_displaced_atom_of_the_slab": "Ir, by 0.11 Å", "adatom's_Bader_charge_e": -0.18, "adatom's_Hirshfeld_moment_muB": 0.0, "change_in_the_work_function_eV": -0.23, "adatom's_rough_share_of_the_motion_along_the_path": 0.96, "atoms_around_the_adatom_A": "Pt 0.00 0.00 0.00; Ir 1.42 -1.02 -1.71; Ir -1.43 -1.02 -1.71; Ir 0.00 0.61 -3.23; Ir 2.72 0.62 -3.24; Ir -2.72 0.62 -3.24; Ir 0.00 -2.11 -3.75"}, "saddle of the descent by exchange": {"energy_over_the_terrace_site_eV": 1.541, "nearest_neighbours_A": "2 Ir at 2.48, 1 Ir at 2.52", "distance_beyond_the_edge's_row_A": -0.45, "height_over_the_edge's_row_A": 1.03, "most_displaced_atom_of_the_slab": "Ir, by 1.77 Å, with its neighbours 1 Ir at 2.40, 1 Pt at 2.48, 1 Ir at 2.53 Å", "adatom's_Bader_charge_e": -0.18, "adatom's_Hirshfeld_moment_muB": 0.0, "change_in_the_work_function_eV": -0.09, "adatom's_rough_share_of_the_motion_along_the_path": 0.21, "atoms_around_the_adatom_A": "Pt 0.00 0.00 0.00; Ir -0.86 2.28 -0.47; Ir 2.24 0.58 -0.90; Ir -0.60 -2.08 -1.29; Ir 0.76 -0.45 -2.90; Ir 2.13 -2.08 -1.29; Ir 0.80 2.27 -2.38; Ir -3.21 0.69 -0.92; Ir -1.94 -0.45 -2.90; Ir -2.02 2.27 -2.57; Ir -3.29 -2.03 -1.31"}, "site at the step's foot": {"energy_over_the_terrace_site_eV": -0.306, "nearest_neighbours_A": "2 Ir at 2.60, 1 Ir at 2.64, 1 Ir at 2.65, 1 Ir at 2.72", "distance_beyond_the_edge's_row_A": 2.74, "height_over_the_edge's_row_A": 0.01, "most_displaced_atom_of_the_slab": "Ir, by 0.06 Å", "adatom's_Bader_charge_e": -0.17, "adatom's_Hirshfeld_moment_muB": 0.0, "change_in_the_work_function_eV": -0.08, "atoms_around_the_adatom_A": "Pt 0.00 0.00 0.00; Ir 1.39 -1.07 -1.92; Ir -1.39 -1.07 -1.92; Ir 1.37 1.63 -1.56; Ir -1.38 1.63 -1.56; Ir 0.00 -2.69 -0.41; Ir 0.00 0.58 -3.62; Ir 2.73 -2.71 -0.42; Ir -2.73 -2.72 -0.42"}, "saddle along the step's foot": {"energy_over_the_terrace_site_eV": 0.475, "nearest_neighbours_A": "1 Ir at 2.48, 2 Ir at 2.66, 1 Ir at 2.96", "distance_beyond_the_edge's_row_A": 2.49, "height_over_the_edge's_row_A": 0.34, "most_displaced_atom_of_the_slab": "Ir, by 0.17 Å", "adatom's_Bader_charge_e": -0.16, "adatom's_Hirshfeld_moment_muB": 0.0, "change_in_the_work_function_eV": -0.1, "adatom's_rough_share_of_the_motion_along_the_path": 0.97, "atoms_around_the_adatom_A": "Pt 0.00 0.00 0.00; Ir 0.37 -0.81 -2.32; Ir -0.99 -2.37 -0.70; Ir 0.36 1.91 -1.82; Ir 1.69 -2.33 -0.69; Ir -2.38 -0.74 -2.18; Ir -2.36 1.91 -1.86; Ir 3.09 -0.73 -2.19; Ir 3.08 1.91 -1.88; Ir -1.00 0.87 -3.90"}}, "clean_surface": {"work_function_eV": {"r²SCAN+rVV10": 5.59, "PBEsol": 5.56, "RPBE": 5.28}}, "free_atom": {"moment_muB": {"r²SCAN+rVV10": 2.0, "PBEsol": 2.0, "RPBE": 2.0}, "has_fractional_occupations_in": ["PBEsol"]}, "run_times": ["r²SCAN+rVV10 relaxation of a bulk metal in the DFT code (1 atoms): 12 s on 8 vCPUs (AMD EPYC).", "r²SCAN+rVV10 relaxation of a clean slab (80 atoms): 917 s on 16 vCPUs (AMD EPYC).", "search for sites and paths on the learned potential PET-MAD-S v1.6.0 (81 atoms): 351 s on 8 vCPUs (Intel Xeon).", "r²SCAN+rVV10 single points that steer the search in the DFT code, 7 runs (81 atoms): 21 to 34 s each on one H100.", "search for sites and paths on the learned potential PET-MAD-S v1.6.0, corrected to the DFT points so far, 4 runs (81 atoms): 399 to 649 s each on 8 vCPUs (AMD EPYC).", "r²SCAN+rVV10 points that settle a minimum, and its search for lower states, in the DFT code, 3 runs (81 atoms): 60 to 72 s each on one H100.", "r²SCAN+rVV10 points that settle a saddle, and its search for lower states, in the DFT code, 5 runs (81 atoms): 71 to 120 s each on one H100.", "r²SCAN+rVV10 single point of a clean slab, with the search for lower states, in the DFT code (80 atoms): 865 s on 16 vCPUs (AMD EPYC).", "r²SCAN+rVV10 states of a free atom in the DFT code (1 atoms): 323 s on 8 vCPUs (AMD EPYC).", "r²SCAN+rVV10 single points for the adatom's vibrations in the DFT code, 6 runs (81 atoms): 28 to 39 s each on one H100.", "PBEsol relaxation of a bulk metal in the DFT code (1 atoms): 8 s on 8 vCPUs (AMD EPYC).", "PBEsol relaxation of a clean slab, 2 runs (80 atoms): 46 to 311 s each on 16 vCPUs (AMD EPYC).", "PBEsol single point of a clean slab, with the search for lower states, in the DFT code (80 atoms): 323 s on 16 vCPUs (AMD EPYC).", "PBEsol states of a free atom in the DFT code (1 atoms): 16 s on 8 vCPUs (AMD EPYC).", "PBEsol points that settle a minimum, and its search for lower states, in the DFT code, 3 runs (81 atoms): 31 to 47 s each on one H100.", "PBEsol points that settle a saddle, and its search for lower states, in the DFT code, 5 runs (81 atoms): 36 to 81 s each on one H100.", "RPBE relaxation of a bulk metal in the DFT code (1 atoms): 9 s on 8 vCPUs (AMD EPYC).", "RPBE relaxation of a clean slab, 2 runs (80 atoms): 50 to 303 s each on 16 vCPUs (AMD EPYC).", "RPBE single point of a clean slab, with the search for lower states, in the DFT code (80 atoms): 371 s on 16 vCPUs (AMD EPYC).", "RPBE states of a free atom in the DFT code (1 atoms): 24 s on 8 vCPUs (AMD EPYC).", "RPBE points that settle a minimum, and its search for lower states, in the DFT code, 3 runs (81 atoms): 38 to 42 s each on one H100.", "RPBE points that settle a saddle, and its search for lower states, in the DFT code, 5 runs (81 atoms): 46 to 58 s each on one H100."]}